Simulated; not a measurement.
{"step": "SiClI* → SiCl* + I*", "face": "NiSi(010)", "about": "Part of a network of reactions for the thermal atomic layer deposition of NiSi on itself. The slab was cut from the crystal at rev-vdW-DF2's lattice (a = 5.156, b = 3.364, c = 5.600 Å), and is 6.7 Å thick, with its lowest 40% of atoms held and Ni and Si outermost. In rev-vdW-DF2 its surface energy is 16% above that of the lowest face that was tried, (111), at chemical potentials midway between those of the film's equilibria with its two neighbouring solids. In rev-vdW-DF2's tests of this slab with Cl, CO and an adatom, a finer k-mesh than the energies' moved an energy of adsorption by up to 0.01 eV (0.9%), a wider cell (where the site was the same) by 0.05 eV (3.9%), and more held layers by 0.03 eV (2.3%), where the percentages are of those energies' mean size. Large adsorbates in the wide cell also shift the top atoms sideways, by up to 0.5 Å, which those tests don't cover. ", "method": "Plane-wave PAW DFT in our DFT code. rev-vdW-DF2 made the structures and vibrations, from starts that learned potentials proposed, and r²SCAN+rVV10, optB88-vdW and RPBE are single points on those structures. optB88-vdW is close kin to rev-vdW-DF2, so their agreement shows little, and RPBE has no dispersion, so it binds large fragments too weakly. A star marks what is adsorbed. Each fragment is alone in its cell on a clean face, where a film that grows is crowded and rough. Energies are electronic, with no zero-point energy unless they say so. The slab is Ni40Si40, with its lowest 32 atoms held, in a cell of 1.16 nm² by 22.5 Å, with a dipole correction. Its k-mesh is 2×2 shifted for structures and 3×3 shifted for energies, which are extrapolated from a Gaussian smearing of 0.2 eV. Each energy had a search for lower electronic states. rev-vdW-DF2's also tested for a magnet, and the other methods have spin only where it found one. Wavenumbers are with the slab held still, so by the reduced mass the stretch of a bond to one of its atoms is too low, by up to about half where that atom is much the lighter. Reactants and products are each at their lowest found, and apart, from runs that aren't among those timed here. Atoms count as bonded within 1.22 times the sum of their covalent radii plus 0.1 Å, and hollows of different stacking aren't told apart.", "search": "The learned potential PET-MAD began 18 scans and 40 guesses with the bonds half made, and refined the lowest, which it also tried at 24 other places. Another learned potential climbed from 32 copies of the lowest tops. DFT tried 3 of the lowest paths, and a lower one may exist. Moves between sites and conformers are taken to be faster than the step. One calculator jumped between all these structures, which is the likely cause of any warning on its trajectory's energy.", "known_errors": ["Against 15 barriers of small molecules on Ru, Rh, Ir and NiAl, derived from measurements (three are those of functionals that match molecular beams, one of them RPBE), the mean absolute error was 0.41 eV (46% of the mean size) in rev-vdW-DF2, 0.50 (55%) in r²SCAN+rVV10, 0.35 (39%) in optB88-vdW and 0.16 (18%) in RPBE. On average rev-vdW-DF2 put the 7 from the gas 0.56 eV (77%) too low, the 5 splittings on the surface 0.29 eV (31%) too low and the 3 recombinations 0.28 eV (22%) too high. In rev-vdW-DF2, 29 differences between them of over 0.2 eV (0.87 on average) were 58% off, and 86% had the right sign. So rev-vdW-DF2 missed our pass mark (0.2 eV and 25%, with differences under 50% off and 85% right in sign). RPBE met it. Trends between faces are barely tested. No measured case had a halogen, a precursor or a large ligand, or was on Mo or a silicide.", "A random 162 steps were searched again on PET-MAD alone, about three times as hard and from another seed. In rev-vdW-DF2 its top was over 0.1 eV lower (about 14% of a typical barrier) in 24, and that much higher in 11. Only 10 of the lower ones were converged saddles that lead to the products, and those were at most 0.5 eV lower.", "As a test of the program alone, VASP made r²SCAN+rVV10 single points on the same structures for 1099 steps of smaller fragments without spin. Its barriers differed from our DFT code's by a mean 0.004 eV (0.6% of their mean size), and by at most 0.03."], "outcome": "The top is a saddle that was converged on DFT's forces, with a negative curvature along its mode. DFT relaxations from its two sides gave the structures before and after it. Those could stop at 0.05 eV/Å, so either may be a shelf and no true minimum.", "top_above_the_reactants_eV": {"rev-vdW-DF2": 0.21, "r²SCAN+rVV10": 0.31, "optB88-vdW": 0.23, "RPBE": 0.25, "range": "0.10 eV, 40% of their mean size (0.10 eV without RPBE)"}, "reaction_energy_eV": {"rev-vdW-DF2": -0.35, "r²SCAN+rVV10": -0.33, "optB88-vdW": -0.29, "RPBE": -0.36, "range": "0.07 eV, 21% of their mean size (0.06 eV without RPBE)", "signs": "agree"}, "rates": {"about": "By transition-state theory, at kT/h over the highest in free energy of the top and the two sides, with no tunnelling, diffusion or count of equivalent paths. Where two fragments meet, a constant is per site, and is to be multiplied by both coverages. The adsorbate's atoms vibrate harmonically on a rigid slab, with imaginary modes and those under 50 cm⁻¹ raised to that, which understates the entropy of what is loosely bound.", "°C": [200, 300, 400], "forward": {"rev-vdW-DF2_zero_point_change_to_the_top_eV": -0.02, "rev-vdW-DF2_prefactor_over_the_top_at_300_°C_per_s": "5.6e+12", "log10_rate_constant_per_s": {"rev-vdW-DF2": [10.7, 11.1, 11.3], "r²SCAN+rVV10": [9.6, 10.2, 10.6], "optB88-vdW": [10.4, 10.8, 11.2], "RPBE": [10.3, 10.7, 11.0], "range": [1.1, 0.9, 0.7], "range_without_RPBE": [1.1, 0.9, 0.7]}}, "backward": {"rev-vdW-DF2_zero_point_change_to_the_top_eV": -0.01, "rev-vdW-DF2_prefactor_over_the_top_at_300_°C_per_s": "3.3e+12", "log10_rate_constant_per_s": {"rev-vdW-DF2": [6.6, 7.6, 8.4], "r²SCAN+rVV10": [5.8, 7.0, 7.8], "optB88-vdW": [7.0, 7.9, 8.6], "RPBE": [6.1, 7.2, 8.0], "range": [1.2, 0.9, 0.8], "range_without_RPBE": [1.2, 0.9, 0.8]}}}, "in_rev-vdW-DF2": {"apart": {"SiClI*": "Si to 2 Si; I to 1 Ni", "I*": "I to 1 Ni and 2 Si", "SiCl*": "Si to 2 Ni and 2 Si"}, "along_the_path": {"before": {"eV_against_the_top_on_the_structures_mesh": -0.2, "parting_Si2–I3_Å": 2.58, "bonded": "Si to 2 Si; I to 1 Ni"}, "top": {"eV_against_the_top_on_the_structures_mesh": 0.0, "parting_Si2–I3_Å": 2.97, "bonded": "Si to 2 Si; I to 1 Ni"}, "after": {"eV_against_the_top_on_the_structures_mesh": -0.6, "parting_Si2–I3_Å": 4.16, "bonded": "Si to 2 Ni and 2 Si; I to 2 Ni and 1 Si"}}, "at_the_top": {"bonds_to_the_slab_Å": {"Si2–Si(s)": [2.33, 2.35], "I3–Ni(s)": [2.58]}, "own_bonds_Å": {"Cl1–Si2": 2.08, "Si2–I3": 2.97}, "bader_charge_e": -0.29, "bader_charges_e": {"Cl1": -0.72, "Si2": 0.73, "I3": -0.3}, "work_function_eV": {"clean": 5.01, "with_it": 5.18}, "d_band_centre_of_the_bonded_atoms_when_clean_eV": -1.77, "largest_move_of_a_slab_atom_Å": 0.29, "wavenumbers_cm-1": "153i 34 51 58 76 108 179 321 531", "structure_Å": "Cl1 0.00 0.00 3.27; Si2 -0.81 0.55 1.44; I3 -3.06 2.24 2.38; Si(s) -0.22 2.33 0.02; Si(s) -2.48 -0.18 0.00; Ni(s) -4.03 1.55 0.09"}}, "run_times": ["a search for a fragment's poses with the learned potential PET-MAD (83 atoms): 334 s on 16 vCPUs (Intel Xeon).", "a search for a step's saddles with the learned potential PET-MAD (83 atoms): 1,009 s on 16 vCPUs (Intel Xeon).", "rev-vdW-DF2 search for a saddle and its ends in our DFT code, with the learned potential PET-MAD choosing the steps, 2 runs (83 atoms): 475 to 510 s each on 16 vCPUs (AMD EPYC, Intel Xeon).", "rev-vdW-DF2 relaxation of a slab in our DFT code (80 atoms): 40 s on 16 vCPUs (Intel Xeon).", "rev-vdW-DF2 single point on a slab in our DFT code, with a search for lower electronic states, 3 runs (80 to 83 atoms): 25 to 465 s each on 16 vCPUs (AMD EPYC, Intel Xeon).", "r²SCAN+rVV10 single point on a slab in our DFT code, with a search for lower electronic states, 2 runs (80 to 83 atoms): 186 to 243 s each on 16 vCPUs (AMD EPYC, Intel Xeon).", "optB88-vdW single point on a slab in our DFT code, with a search for lower electronic states, 2 runs (80 to 83 atoms): 48 to 116 s each on 16 vCPUs (Intel Xeon).", "RPBE single point on a slab in our DFT code, with a search for lower electronic states, 2 runs (80 to 83 atoms): 28 to 32 s each on 16 vCPUs (AMD EPYC).", "searches for saddles and their ends with a learned potential, and not DFT (83 atoms): 16 s on one shared H100.", "rev-vdW-DF2 force constants of an adsorbate by finite differences in our DFT code (83 atoms): 184 s on 16 vCPUs (AMD EPYC)."]}